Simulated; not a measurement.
{"formula": "Sc2Ge2O7", "space_group": "Fd-3m", "property": "orbital make-up of the electronic states", "method": {"name": "r²SCAN, with Löwdin's projections of the states", "program": "our DFT code", "known_error": "In our tests on 61 crystals, our DFT code and VASP agreed within 0.05 eV on a centre and 1 point on a share nine times in ten, but another choice of orbitals often changes a share by 10 to 60% of itself, and typically moves a centre by 0.1 eV, or by 0.3 for an early metal's d and 0.7 for a metal's p."}, "notes": ["Our DFT code projects the states on free atoms' orbitals, made orthogonal by Löwdin's method, and our own script averages over energy, so counts and shares are approximate.", "A shell's centre is the mean energy of the middle 80% of its filled states, over all its element's atoms, and its marks are the means around their 10% and 90% points. Its count includes its share of the bonds, so a formally empty shell has one too.", "What a shell has below the lowest energy that is counted, as in the 2s bands of N, O and F, is left out, so its count can be short.", "Energies are from the valence-band top, and states are counted down to −12 eV, or −17 for Ge 4s. A shell may have gaps between its marks, so its centre is a mean and needn't be a level. Weight in a distant band can pull a mark far out, and the centre too.", "The shares of the highest filled and the lowest empty state are means over any states that are degenerate with them. Those within 0.3 eV can differ, since a flatter band nearby can outweigh that state.", "The rest of the states lies in shells that aren't named, such as most elements' outer s, or in no orbital, as between the atoms. Most metals' empty p shells aren't projected on, so their neighbours' counts and shares take in part of that weight.", "The d shell of Sc is wide enough to take in part of the neighbours' states, so its weight in the filled states can be too high.", "The remaining notes are on the crystal's structure and ground state.", "The gap in r²SCAN is typically 20 to 30% too narrow, by our tests."], "structure": {"origin_choice": 2, "cell": {"a": 9.607}, "sites": [["Sc", "16c", 0, 0, 0], ["Ge", "16d", 0.5, 0.5, 0.5], ["O", "8a", 0.125, 0.125, 0.125], ["O", "48f", 0.4181, 0.125, 0.125]], "relaxed_in": "r²SCAN", "starting_structure": "a calculated one from the Materials Project"}, "values": {"filled_shells": {"Sc 3d": {"electrons_per_atom": 1.1, "centre_eV": -2.78, "lower_mark_eV": -4.8, "upper_mark_eV": -1.0}, "Ge 4s": {"electrons_per_atom": 0.6, "centre_eV": -7.47, "lower_mark_eV": -8.7, "upper_mark_eV": -4.3}, "Ge 4p": {"electrons_per_atom": 0.9, "centre_eV": -4.54, "lower_mark_eV": -6.7, "upper_mark_eV": -1.9}, "O 2p": {"electrons_per_atom": 5.0, "centre_eV": -2.59, "lower_mark_eV": -5.7, "upper_mark_eV": -0.6}}, "shares_within_0.3_eV_of_the_valence_band_top_percent": {"O 2p": 95, "Sc 3d": 3, "the rest": 1}, "shares_within_0.3_eV_of_the_conduction_band_bottom_percent": {"Sc 3d": 88, "O 2p": 8, "Ge 4s": 2, "the rest": 1}, "shares_of_the_highest_filled_state_percent": {"O 2p": 97, "Sc 3d": 2, "the rest": 1}, "shares_of_the_lowest_empty_state_percent": {"Sc 3d": 86, "O 2p": 7, "Ge 4s": 4, "the rest": 2}}, "ground_state": {"method": "r²SCAN", "program": "our DFT code", "energy_above_hull_meV_per_atom": 0, "magnetic_order": "none"}, "run_times": {"this_property": ["Our DFT code, r²SCAN single point with density of states (22 atoms, 5×5×5 k-mesh, 10×10×10 k-mesh for the density of states): 11 s on 16 vCPUs (AMD EPYC)."]}}